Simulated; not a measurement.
{"reaction": "MoO2(iPr-amd)2 → MoO2(iPr-amd) + iPr-amd", "what": "Loss of iPr-amd from bis(N,N'-diisopropylacetamidinato)dioxomolybdenum as a radical, in the gas", "ligands": {"iPr-amd": "N,N'-diisopropylacetamidinato"}, "about": "Each species is calculated as one uncharged molecule in vacuum, in its lowest form found, whatever its form in a real solid, liquid or vapour. Molecules are chosen to fill series, and some have never been made.", "series": ["Loss of X from MoO2X2 as a radical, in the gas"], "method": {"program": "The DFT code, in Gaussian basis sets, with all electrons and scalar relativity (X2C).", "structures": "Shapes, conformers and spins were searched with the learned potential OrbMol-v2. The lowest few of each spin were then relaxed in PBE0-D3(BJ), which also gave the harmonic vibrations. That used x2c-TZVPPall on C and H, and the energies' basis on other atoms.", "energies": "Single points on those structures, each with a search for lower electronic states, in x2c-TZVPPall (quadruple zeta from K on) with added diffuse functions, and with no counterpoise correction. Open shells are unrestricted, and so is a singlet where that lowers it. Each species has the spin that is lowest in ωB97M-V, which is the main method. ωB97M(2) is a double hybrid. Its second-order term can fail badly for a partly filled d shell, above all in the first row.", "thermal_terms": "An ideal gas at 1 bar, of rigid rotors with PBE0-D3(BJ)'s unscaled harmonic vibrations. The entropy of modes under about 100 cm⁻¹ is damped by Grimme's formula. Only one conformer counts, so entropies and free energies of floppy molecules are rough. All the methods share these terms, and the spin–orbit shift.", "charges_and_bond_orders": "Intrinsic charges and spin populations come from the DFT code's own form of intrinsic atomic orbitals, and bond orders are Wiberg–Mayer indices in similar orbitals.", "spin_orbit_coupling": "Its shift is that of self-consistent two-component PBE0, in a triple-zeta basis with spin–orbit core potentials on heavy atoms. A light degenerate radical has its first-order lowering instead, and a free F, Cl or Br atom has its hydride's shift plus that lowering (an atom's from the DFT code's built-in PBE atom)."}, "check_against_measurements": "This reaction counts as unchecked, as the check had too few cases like it. On 30 measured transition metals' bond enthalpies (nearly all to F, Cl or methyl, and none of them to Zr or Hf), ωB97M-V is off by a mean of 18 kJ/mol (4.8%), and passes the marks that were set beforehand.", "check_of_the_search": "Of 139 random reactions that were searched again, with 2.5 times the effort and other random starts, 0 of 263 species and 2 of 32 saddles came out over 4 kJ/mol lower. The largest fall in a barrier was 41 kJ/mol (13%). The reaction enthalpies moved by a mean of 0.1 kJ/mol (0.04%). That leaves out 1 whose repeat hadn't ended.", "products_less_reactants": {"enthalpy_at_298_K_kJ_per_mol": {"ωB97M-V": 277.6, "PBE0-D3(BJ)": 266.8, "r²SCAN-D4": 278.0, "ωB97M(2)": 307.7}, "agreement": "The 4 values agree on its sign. They span 41 kJ/mol, or 15% of ωB97M-V's.", "its_parts_kJ_per_mol": {"ωB97M-V electronic energy": 289.4, "spin–orbit shift": -0.1, "PBE0-D3(BJ) zero-point energy": -13.0, "heating to 298 K": 1.4}, "PBE0-D3(BJ)_entropy_at_298_K_J_per_mol_K": 252, "ωB97M-V_Gibbs_energy_at_1_bar_kJ_per_mol": {"298 K": 202, "500 K": 151, "700 K": 100}, "D3(BJ)_dispersion's_part_of_PBE0's_value_kJ_per_mol": 46.9}, "the_broken_bond_in_PBE0-D3(BJ)": {"ligand": "iPr-amd", "binds": "by 2 of its 2 possible donor atoms", "distances_Å": {"Mo–N": [2.077, 2.326]}, "sum_of_those_bonds'_orders": 0.88, "ligand's_intrinsic_charge_e": -0.29, "ligand's_Bader_charge_e": -0.46, "electronic_energy_to_part_the_unrelaxed_fragments_kJ_per_mol": 418, "their_relaxation_afterwards_kJ_per_mol": {"the rest": -103, "the ligand": -37}}, "ceilings_on_the_rate": {"method": "A rough ceiling, as no path was searched: the equilibrium constant, times the rate at which the two products would rejoin if every collision of hard spheres 5 Å across did so, and at most kT/h. A barrier to rejoining, a change of spin or the need to line up makes the real rate lower, perhaps by powers of ten. It's the forward rate alone, in the high-pressure limit, so a small molecule at a reactor's pressure can be far slower, and a surface far faster. The rates aren't checked against measurements, and an error of 10 kJ/mol changes one 8-fold at 300 °C. The methods share their entropies, whose error can be tenfold too, and isn't in the spread.", "200 °C": {"log10_of_the_rate_per_s": {"ωB97M-V": -7.8, "PBE0-D3(BJ)": -6.6, "r²SCAN-D4": -7.8, "ωB97M(2)": -11.1}, "spread_across_methods_in_powers_of_ten": 4.5, "in_ωB97M-V": {"set_by": "the products' parting", "ΔH_kJ_per_mol": 276, "log10_of_the_prefactor_of_exp(−ΔH/RT)_per_s": 22.6}}, "300 °C": {"log10_of_the_rate_per_s": {"ωB97M-V": -2.5, "PBE0-D3(BJ)": -1.5, "r²SCAN-D4": -2.5, "ωB97M(2)": -5.2}, "spread_across_methods_in_powers_of_ten": 3.7, "in_ωB97M-V": {"set_by": "the products' parting", "ΔH_kJ_per_mol": 275, "log10_of_the_prefactor_of_exp(−ΔH/RT)_per_s": 22.5}}, "400 °C": {"log10_of_the_rate_per_s": {"ωB97M-V": 1.2, "PBE0-D3(BJ)": 2.1, "r²SCAN-D4": 1.2, "ωB97M(2)": -1.1}, "spread_across_methods_in_powers_of_ten": 3.2, "in_ωB97M-V": {"set_by": "the products' parting", "ΔH_kJ_per_mol": 273, "log10_of_the_prefactor_of_exp(−ΔH/RT)_per_s": 22.4}}}, "species": [{"species": "MoO2(iPr-amd)2", "name": "bis(N,N'-diisopropylacetamidinato)dioxomolybdenum", "formula": "C16H34MoN4O2", "spin": "singlet", "starts_relaxed": {"by the learned potential": 60, "by DFT, until clearly higher": 2}, "in_PBE0-D3(BJ)": {"bonds_to_the_centre": [{"ligand": "O", "count": 2, "distances_Å": {"Mo–O": 1.686}, "bond_order": 1.79, "relaxed_force_constant_N_per_m": 771, "ligand's_intrinsic_charge_e": -0.56}, {"ligand": "iPr-amd", "count": 2, "binds": "by 2 of its 2 possible donor atoms", "distances_Å": {"Mo–N": [2.077, 2.326]}, "sum_of_those_bonds'_orders": 0.88, "ligand's_intrinsic_charge_e": -0.29}], "angles_degrees": {"N–Mo–N": [59, 79, 93, 145], "N–Mo–O": [92, 95, 106, 151], "O–Mo–O": [107]}, "centre's_charge_e": {"intrinsic": 1.69, "Bader": 2.64}, "dipole_moment_D": 4.62, "highest_filled_level_eV": -5.95, "orbital_gap_eV": 4.56, "zero_point_energy_kJ_per_mol": 1304.1, "entropy_at_298_K_J_per_mol_K": 768, "strongest_harmonic_infrared_bands_[cm⁻¹,km/mol]": [[974, 189], [1258, 168], [1467, 210], [1658, 525], [3129, 284]], "atoms_Å": "Mo 0.000 0.000 0.000; O 1.320 -0.247 1.019; O -0.907 1.252 0.674; C 3.533 0.612 -1.209; C 2.390 1.552 -1.558; C 2.366 2.757 -0.627; N 1.115 0.859 -1.527; C 0.167 0.949 -2.479; C 0.402 1.665 -3.768; N -0.917 0.342 -2.110; C -2.157 0.299 -2.842; C -2.748 -1.101 -2.776; C -3.127 1.336 -2.292; H 3.390 0.201 -0.209; H 4.483 1.148 -1.233; H 3.590 -0.216 -1.917; H 2.553 1.912 -2.579; H 3.306 3.309 -0.683; H 1.549 3.434 -0.885; H 2.219 2.430 0.404; H 0.642 2.713 -3.580; H 1.251 1.222 -4.293; H -0.468 1.623 -4.417; H -1.972 0.527 -3.899; H -2.054 -1.835 -3.187; H -3.682 -1.149 -3.339; H -2.951 -1.372 -1.740; H -3.293 1.166 -1.228; H -4.086 1.287 -2.812; H -2.721 2.343 -2.406; C -1.816 -1.419 2.875; C -2.408 -1.595 1.483; C -3.528 -0.598 1.232; N -1.373 -1.486 0.472; C -0.815 -2.526 -0.175; C -1.329 -3.920 -0.029; N 0.180 -2.133 -0.908; C 1.054 -2.982 -1.677; C 1.331 -2.347 -3.031; C 2.344 -3.239 -0.911; H -1.017 -2.141 3.055; H -2.582 -1.549 3.642; H -1.392 -0.418 2.978; H -2.835 -2.601 1.418; H -3.136 0.419 1.253; H -4.296 -0.692 2.002; H -3.994 -0.769 0.261; H -2.379 -3.965 -0.324; H -0.767 -4.622 -0.637; H -1.266 -4.238 1.013; H 0.566 -3.947 -1.862; H 1.982 -2.988 -3.629; H 0.403 -2.182 -3.581; H 1.820 -1.382 -2.897; H 3.033 -3.848 -1.500; H 2.140 -3.755 0.029; H 2.830 -2.293 -0.669"}}, {"species": "MoO2(iPr-amd)", "name": "(N,N'-diisopropylacetamidinato)dioxomolybdenum", "formula": "C8H17MoN2O2", "spin": "doublet", "⟨S²⟩_in_ωB97M-V": 0.754, "starts_relaxed": {"by the learned potential": 36, "by DFT, until clearly higher": 2}, "in_PBE0-D3(BJ)": {"bonds_to_the_centre": [{"ligand": "O", "count": 2, "distances_Å": {"Mo–O": 1.696}, "bond_order": 1.77, "relaxed_force_constant_N_per_m": 757, "ligand's_intrinsic_charge_e": -0.65}, {"ligand": "iPr-amd", "count": 1, "binds": "by 2 of its 2 possible donor atoms", "distances_Å": {"Mo–N": [2.087, 2.089]}, "sum_of_those_bonds'_orders": 1.08, "ligand's_intrinsic_charge_e": -0.2}], "angles_degrees": {"N–Mo–N": [63], "N–Mo–O": [115, 118], "O–Mo–O": [118]}, "centre's_charge_e": {"intrinsic": 1.48, "Bader": 2.27}, "centre's_intrinsic_spin_population": 0.94, "dipole_moment_D": 7.46, "highest_filled_level_eV": -5.8, "orbital_gap_eV": 3.79, "zero_point_energy_kJ_per_mol": 658.3, "entropy_at_298_K_J_per_mol_K": 553, "strongest_harmonic_infrared_bands_[cm⁻¹,km/mol]": [[967, 293], [1009, 155], [1553, 165], [1564, 377], [3129, 127]], "atoms_Å": "Mo 0.000 0.000 0.000; O 1.161 -1.234 -0.081; O -1.627 -0.460 0.095; C 1.992 1.395 -2.986; C 0.721 2.066 -2.484; C -0.482 1.681 -3.326; N 0.467 1.708 -1.105; C 0.897 2.366 -0.037; C 1.621 3.669 -0.092; N 0.604 1.692 1.066; C 1.007 2.027 2.416; C 2.437 1.578 2.682; C 0.033 1.388 3.389; H 2.180 1.655 -4.029; H 1.897 0.309 -2.911; H 2.860 1.695 -2.396; H 0.849 3.153 -2.541; H -0.648 0.602 -3.276; H -1.384 2.176 -2.968; H -0.323 1.952 -4.371; H 1.792 4.074 0.901; H 1.048 4.390 -0.676; H 2.585 3.536 -0.586; H 0.944 3.114 2.540; H 2.522 0.500 2.532; H 3.139 2.067 2.005; H 2.731 1.810 3.707; H 0.289 1.651 4.416; H 0.066 0.300 3.299; H -0.989 1.712 3.188"}}, {"species": "iPr-amd", "name": "the neutral radical of the N,N'-diisopropylacetamidinato ligand", "formula": "C8H17N2", "smiles": "CC([N]C(C)C)=NC(C)C", "spin": "doublet", "⟨S²⟩_in_ωB97M-V": 0.785}], "run_times": ["search over shapes, conformers and spins, with the learned potential OrbMol-v2, 3 runs (27 to 57 atoms): 97 to 1,385 s each on 4 vCPUs (AMD EPYC).", "PBE0-D3(BJ) relaxations and vibrations, in the DFT code (57 atoms): 1,107 s on 32 vCPUs (AMD EPYC).", "single points in four functionals, with PBE0's charges and bond orders, in the DFT code (57 atoms): 446 s on 32 vCPUs (AMD EPYC).", "PBE0-D3(BJ) relaxations and vibrations, in the DFT code (30 atoms): 965 s on 16 vCPUs (AMD EPYC).", "single points in four functionals, with PBE0's charges and bond orders, in the DFT code (30 atoms): 221 s on 16 vCPUs (AMD EPYC).", "PBE0-D3(BJ) relaxations and vibrations, in the DFT code (27 atoms): 157 s on 8 vCPUs (AMD EPYC).", "single points in four functionals, with PBE0's charges and bond orders, in the DFT code (27 atoms): 99 s on 8 vCPUs (AMD EPYC).", "PBE0 single points without and with spin–orbit coupling, in the DFT code (57 atoms): 93 s on 16 vCPUs (AMD EPYC).", "PBE0 single points without and with spin–orbit coupling, in the DFT code, 2 runs (27 to 30 atoms): 185 to 263 s each on 8 vCPUs (AMD EPYC).", "PBE0-D3(BJ) single points of the two unrelaxed fragments, in the DFT code (30 atoms): 33 s on 16 vCPUs (AMD EPYC)."]}